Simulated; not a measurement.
{"formula": "Pr2NiO4", "space_group": "Cmce", "property": "relaxed structure and formation energy", "method": {"name": "r²SCAN+U (U = 2.4 eV on Ni)", "program": "our DFT code", "known_error": "On oxides and halides with a U in our tests, it missed measured formation enthalpies by 0.03 eV per atom and volumes by 1% on average. Its competing phases and elements may have used one too. Put on one zero, their energies agreed within 0.13 meV per atom in nine of ten, but about one magnetic run in fifty ended in another state."}, "notes": ["A learned potential took the relaxation's first steps, and DFT finished it. No distortion of lower symmetry was looked for, except any that an order of spins or orbitals brings, so the crystal may be unstable against one.", "The hull is built from a list of measured and predicted phases of these elements, in the same method. Most of those were relaxed by a learned potential and then loosely by DFT, which in a few left the potential's cell as it was.", "The energies of the metals with a U, and of O₂, F₂ and Cl₂, each have a shift that is fitted to measured formation enthalpies.", "A label such as O1 counts that element's sites, in the structure's order.", "The formation energy is relative to double hcp Pr, Ni's fitted energy and O₂'s fitted energy.", "Pr is calculated as trivalent, with its 4f electrons held in the core, so their moment and levels are left out. Its PAW file is pslibrary's, regenerated with an added f projector that was set by agreement with VASP.", "Holding 4f in the core leaves false steps in formation energy from one lanthanide to the next. In our tests against measurement, and relative to La₂O₃, the sesquioxides in plain r²SCAN are bound too weakly by 0.4 eV for each Pr, 0.25 for Nd and 0.1 for Sm, and too strongly by up to 0.1 for Tb to Er and 0.2 for Tm. Gd's and Lu's, with 4f in the valence, are 0.15 and 0.2 too weak on that scale. The steps are smaller in alloys. The energy above the hull mostly cancels these steps. A frozen 4f shell overstates the lanthanides' contraction. In our r²SCAN tests against measured cells, insulators' volumes were typically 2% too large with Pr or Nd and 1 to 2% too small with Dy to Tm, against 0.5% too large with Y, La or Lu. Pr's filled 4f level can really lie above the anions' bands, and narrow the gap greatly. Pr₂O₃'s measured optical gap is 3.9 eV (quoted by Boust et al., arXiv:2110.00400), while in our test HSE06 gave 5.3 with Pr's 4f shell frozen.", "In our tests on oxides of divalent Mn or Ni, the gap in r²SCAN with a U was mostly too narrow, by up to 1.8 eV.", "r²SCAN+U can choose the wrong magnetic order, or give one to a crystal that really has none."], "structure": {"cell": {"a": 5.401, "b": 12.328, "c": 5.614}, "sites": [["Pr", "8f", 0, 0.1362, 0.4849], ["Ni", "4a", 0, 0, 0], ["O", "8e", 0.25, 0.4849, 0.25], ["O", "8f", 0, 0.1775, 0.0576]], "relaxed_in": "r²SCAN+U (U = 2.4 eV on Ni)", "before_relaxation": {"source": "a measured one from the Crystallography Open Database", "space_group": "Cmce", "cell": {"a": 5.404, "b": 12.22, "c": 5.578}, "sites": [["Pr", "8f", 0, 0.1379, 0.485], ["Ni", "4a", 0, 0, 0], ["O", "8e", 0.25, 0.4814, 0.25], ["O", "8f", 0, 0.179, 0.079]]}}, "values": {"formation_energy_eV_per_atom": -2.94, "energy_above_hull_meV_per_atom": 11, "band_gap_eV": 2.49, "gap_is_direct": false, "least_direct_gap_eV": 3.14, "density_g_per_cm3": 7.19, "volume_Å3_per_atom": 13.35, "magnetic_order_without_4f_moments": "antiferromagnetic", "kind_of_order_is_decided_in_this_method": true, "net_moment_without_4f_moments_μB_per_formula_unit": 0.0, "dimensions_of_bonding": 3, "is_polar": false, "nearest_neighbours_Å": {"Ni–O": 1.96, "Pr–O": 2.33}, "neighbours": {"Pr": "8 O at 2.33 to 2.76 Å [1 more O at 3.26 Å]", "Ni": "6 O (4 at 1.96 and 2 at 2.21 Å) [NiO₆ octahedron, uneven bonds]", "O1": "2 Ni at 1.96 Å (169° apart) and 4 Pr (2 at 2.50 and 2 at 2.65 Å)", "O2": "1 Ni at 2.21 Å and 4 Pr (1 at 2.33, 1 at 2.45 and 2 at 2.76 Å)"}, "shortest_distances_of_other_pairs_Å": {"Pr–Ni": 3.18, "Pr–Pr": 3.36, "Ni–Ni": 3.9}, "lowest_mixture_of_other_formulas": [{"formula": "Pr2O3", "space_group": "Ia-3", "share_of_atoms": 0.714, "formation_energy_eV_per_atom": -3.637, "structure_is_from": "the Materials Project"}, {"formula": "NiO", "space_group": "Fm-3m", "share_of_atoms": 0.286, "formation_energy_eV_per_atom": -1.234, "structure_is_from": "the Materials Project"}], "energy_above_that_mixture_meV_per_atom": 11}, "measured": ["Measured at an unlisted temperature: a = 5.404 Å, b = 12.220 Å and c = 5.578 Å (Solid State Communications, 1989; COD 1006010). The relaxed volume is 1.5% larger. In the measured cell, the relaxed fractional coordinates put every atom within 0.13 Å of its measured place.", "The measured magnetic order of its Ni atoms is antiferromagnetic, at 155 K, by neutron diffraction, on a powder (Fernandezdiaz et al., Zeitschrift für Physik B Condensed Matter, 1991).", "The measured Néel temperature of its Ni atoms is about 325 K, by neutron diffraction and magnetisation, on a powder (Fernandezdiaz et al., Zeitschrift für Physik B Condensed Matter, 1991).", "A real order can be non-collinear, or repeat over a longer distance than any of the few arrangements that are calculated.", "Measured: volume 13.16 Å³/atom (diffraction)."], "notes_on_the_results": {"notes": ["Through its 8 O, Pr shares faces with 3 Pr and 3 Ni, edges with 2 Pr and 1 Ni, and corners with 10 Pr and 1 Ni. Through its 6 O, Ni shares faces with 6 Pr, edges with 2 Pr, and corners with 2 Pr and 4 Ni (Ni–O–Ni 169°).", "Another structure of this formula, a measured one (COD 1006058) in space group P4_2/ncm, lies 1 meV per atom above the crystal, which counts as a tie, and has nearly the same volume.", "The relaxed crystal is itself among the listed phases, one from the Materials Project, and the Materials Project or the COD lists a sample in its space group.", "Occupations of the d shells' natural orbitals, out of 1 for each spin, with U = 2.4 eV on Ni: Ni, majority 1.00, 0.99 × 4 and minority 0.99 × 3, 0.22, 0.14.", "The band gap is indirect, from the zone-boundary point k = (0, 0, 0.5) to the zone-boundary point k = (0, 1, 0). The least direct gap lies at the zone-boundary point k = (0, 1, 0). Here k is in the reciprocal axes of the conventional cell."]}, "run_times": {"relaxation_and_ground_state": ["The learned potential PET-OMat, first guess at the structure, which DFT may not use (14 atoms): 7 s on 4 vCPUs (Intel Xeon).", "Our DFT code, r²SCAN+U single point, 8 runs: from 12 s (14 atoms, 48 k-points, light settings) to 40 s (28 atoms, 24 k-points, spin-polarised, light settings) on 4 vCPUs (AMD EPYC), summing to 3.4 min.", "Our DFT code, r²SCAN+U single point, 4 runs (spin-polarised): from 13 s (28 atoms, 24 k-points, light settings) to 22 s (14 atoms, 200 k-points) on 16 vCPUs (AMD EPYC), summing to 66 s.", "Our DFT code, r²SCAN+U relaxation, 2 runs (14 atoms, 48 k-points, spin-polarised, 6 steps): 10 to 23 s each on 16 vCPUs (AMD EPYC).", "Our DFT code, r²SCAN+U single point with band energies, 2 runs (14 atoms, 200 k-points, spin-polarised): 17 s (bands at 10 k-points) and 19 s (bands at 87 k-points) on 16 vCPUs (AMD EPYC).", "Together these used 50 vCPU-minutes."]}}